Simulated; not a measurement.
{"formula": "LiSr4B3N6", "space_group": "Im-3m", "property": "infrared spectrum", "method": {"name": "r²SCAN, from the harmonic vibrations at Γ and the Born charges", "program": "dft", "known_error": "In our tests of r²SCAN on 200 measured infrared and Raman lines of 41 crystals, half of the frequencies were within 1.6% and nine in ten within 7%, soft ones worst, but no intensity was compared with a measurement."}, "notes": ["Only a few kinds of bond are examined in naming a mode's motion, so it may also stretch others.", "The lines are at their harmonic, transverse frequencies, and a negative one is imaginary. Stability away from Γ wasn't calculated. Intensities are areas, averaged over directions and for a mole of the formula as it's written. A relative one has the largest as 100, and is null where symmetry forbids the line. Only the main shares of the kinetic energy are given.", "The remaining notes are on the crystal's structure and ground state.", "The gap in r²SCAN is typically 20 to 30% too narrow, by our tests."], "caution": "Some of these results are doubtful; see the notes after them.", "structure": {"cell": {"a": 7.445}, "sites": [["Li", "2a", 0, 0, 0], ["Sr", "8c", 0.25, 0.25, 0.25], ["B", "6b", 0, 0.5, 0.5], ["N", "12e", 0.3198, 0, 0]], "relaxed_in": "r²SCAN", "starting_structure": "a measured one from the Crystallography Open Database"}, "values": {"infrared_active_lines": 6, "strongest_line_cm-1": 1699, "its_intensity_km_per_mol": 5139, "total_intensity_km_per_mol": 10443, "highest_polar_longitudinal_frequency_cm-1": 1732, "lines": [{"frequency_cm-1": -5, "symmetry": "T1u", "relative_intensity": 18, "raman_active": false, "kinetic_energy": "Sr 34%, Li 33%, N 24%"}, {"frequency_cm-1": 89, "symmetry": "Eu", "relative_intensity": null, "raman_active": false, "kinetic_energy": "Sr 100%"}, {"frequency_cm-1": 106, "symmetry": "A2u", "relative_intensity": null, "raman_active": false, "kinetic_energy": "Sr 100%"}, {"frequency_cm-1": 139, "symmetry": "T2u", "relative_intensity": null, "raman_active": false, "kinetic_energy": "Sr 91%"}, {"frequency_cm-1": 181, "symmetry": "T1u", "relative_intensity": 25, "raman_active": false, "kinetic_energy": "Sr 59%, N 30%"}, {"frequency_cm-1": 227, "symmetry": "T1u", "relative_intensity": 34, "raman_active": false, "kinetic_energy": "N 45%, Sr 27%, B 16%", "motion": "shifts BN₂ groups"}, {"frequency_cm-1": 253, "symmetry": "T2u", "relative_intensity": null, "raman_active": false, "kinetic_energy": "N 67%, B 24%", "motion": "shifts BN₂ groups"}, {"frequency_cm-1": 254, "symmetry": "T1g", "relative_intensity": null, "raman_active": false, "kinetic_energy": "N 100%", "motion": "turns BN₂ groups"}, {"frequency_cm-1": 317, "symmetry": "T1u", "relative_intensity": 20, "raman_active": false, "kinetic_energy": "Li 54%, N 29%"}, {"frequency_cm-1": 357, "symmetry": "T2g", "relative_intensity": null, "raman_active": true, "kinetic_energy": "N 100%", "motion": "turns BN₂ groups"}, {"frequency_cm-1": 604, "symmetry": "T1u", "relative_intensity": 7, "raman_active": false, "kinetic_energy": "B 74%, N 26%", "motion": "bends BN₂ groups"}, {"frequency_cm-1": 612, "symmetry": "T2u", "relative_intensity": null, "raman_active": false, "kinetic_energy": "B 71%, N 28%", "motion": "bends BN₂ groups"}, {"frequency_cm-1": 1046, "symmetry": "Eg", "relative_intensity": null, "raman_active": true, "kinetic_energy": "N 100%", "motion": "stretches B–N symmetrically"}, {"frequency_cm-1": 1058, "symmetry": "A1g", "relative_intensity": null, "raman_active": true, "kinetic_energy": "N 100%", "motion": "stretches B–N symmetrically"}, {"frequency_cm-1": 1699, "symmetry": "T1u", "relative_intensity": 100, "raman_active": false, "kinetic_energy": "B 72%, N 28%", "motion": "stretches B–N antisymmetrically"}]}, "ground_state": {"method": "r²SCAN", "program": "dft", "energy_above_hull_meV_per_atom": 0, "magnetic_order": "none"}, "notes_on_the_results": {"notes": ["By symmetry, the optical modes are A1g + Eg + T2g, seen in Raman spectra alone; 6T1u, seen in infrared spectra alone; and A2u + Eu + T1g + 3T2u, seen in neither.", "The Born charges, as means over directions and each element's atoms, are 1.36 for Li, 2.45 for Sr, 0.70 for B and −2.21 for N. A line's dipole needn't follow from the mean Born charges, since their principal values run from −0.41 to 2.93 for B and from −2.94 to −1.85 for N.", "The lowest vibration at Γ, at 5i cm⁻¹, is too near zero to tell whether the crystal would distort."]}, "run_times": {"this_property": ["r²SCAN DFPT Γ-point phonons, permittivity and Born charges with their ground state (14 atoms, 4×4×4 k-mesh, further k-points of its own for the field's response): 33 s on 16 vCPUs (AMD EPYC)."]}}